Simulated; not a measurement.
{"formula": "RbCeMnS3", "space_group": "Cmcm", "property": "refractive index and optical absorption", "method": {"name": "r²SCAN+rVV10 by independent particles, moved to HSE06's gap, without excitons, local fields, phonons or spin–orbit coupling", "program": "dft", "known_error": "We have no test on magnets, and in our tests on 54 other crystals with direct gaps over 1.2 eV, it missed the refractive index measured below the gap by 3% on average."}, "notes": ["Spin–orbit coupling, which is left out, splits a partly filled f shell, and may change the gap and this spectrum markedly.", "The onsets share the error of HSE06's gap. In our tests on 44 magnetic insulators of 3d metals, HSE06 missed the measured gap, mostly an edge of absorption, by 0.7 eV on average, and was usually too wide.", "The remaining notes are on the crystal's structure and ground state.", "r²SCAN leaves the 4f electron of trivalent Ce at the Fermi level, which can make an insulator a metal. A partly filled 4f shell has several states in r²SCAN, and a calculation can end in one that is up to 0.1 eV per atom above the lowest.", "Beside the open 4f shell of trivalent Ce, Eu or Yb, the gap in r²SCAN+rVV10 usually opens at the 4f levels, and was 4 to 8 times too narrow in our tests on five oxides.", "r²SCAN+rVV10 can choose the wrong magnetic order, or give one to a crystal that really has none."], "caution": "Some of these results are doubtful; see the notes after them.", "structure": {"cell": {"a": 4.171, "b": 14.301, "c": 11.089}, "sites": [["Rb", "4c", 0, 0.2592, 0.25], ["Ce", "4a", 0, 0, 0], ["Mn", "4c", 0, 0.5371, 0.25], ["S", "4c", 0, 0.9455, 0.25], ["S", "8f", 0, 0.3758, 0.5699]], "relaxed_in": "r²SCAN+rVV10", "starting_structure": "a calculated one from the Alexandria database"}, "values": {"refractive_index_at_long_wavelengths": 2.02, "electronic_permittivity": 4.08, "refractive_index_at_589_nm": 2.08, "refractive_index_at_589_nm_by_polarisation": {"along a": 2.14, "along b": 1.96, "along c": 2.14}, "birefringence_at_long_wavelengths": 0.155, "birefringence_at_589_nm": 0.184, "abbe_number": 22, "onset_of_direct_absorption_at_1_per_μm_eV": 3.12, "onset_above_band_gap_eV": 0.04, "onset_of_direct_absorption_at_10_per_μm_eV": 5.04, "direct_absorption_at_589_nm_per_μm": 0, "efficiency_of_an_ideal_solar_cell_0.5_μm_thick_by_direct_absorption_percent": 2.8}, "ground_state": {"method": "r²SCAN+rVV10", "program": "dft", "energy_above_hull_meV_per_atom": 31, "magnetic_order": "antiferromagnetic"}, "notes_on_the_results": {"notes": ["Every transition is moved up by 2.42 eV, which makes the least direct gap 3.12 eV, as in HSE06. The band gap in HSE06 is 3.07 eV, and without phonons nothing is absorbed between the two.", "The transition across r²SCAN+rVV10's least direct gap is forbidden or nearly so: its Kane energy 2|p|²/m is under 0.01 eV. No transition at that point up to 3.0 eV higher has a mean Kane energy of 1 eV.", "Some polarisation reaches 1 per μm at 3.12 eV, and each has done so by 4.09 eV. But they don't all reach it at once until 4.74 eV. By axis, it is first reached at 3.12 eV along a, 4.06 eV along b and 3.15 eV along c.", "Up to 10 eV, the mean ε₂, smoothed by 0.1 eV, has 5 peaks, of which the lowest in energy and the most prominent are 0.47 at 3.2 eV, 5.0 at 6.4 eV, 4.7 at 7.4 eV and 6.0 at 9.4 eV.", "Sunlight (AM1.5G) offers 1.5 mA/cm² above the band gap of 3.07 eV, of which a film 500 nm thick on a mirror, with no reflection at its front, absorbs 1.1. With only the radiative loss of a perfect absorber with that gap, a film's efficiency would be 2.8%. That is as uncertain as the absorption near the edge.", "The shift exceeds the gap that it corrects, so the strength of the absorption near the edge is uncertain. Where that absorption is strong, the index is uncertain too, even at long wavelengths. In a magnet one shift for all transitions is crude, and those within an ion's own shell, which colour many such crystals, are missing. Its magnetic order, with its orbitals, has less symmetry than the given structure, and so adds to any difference between polarisations. Domains, or warmth, would average that part out. r²SCAN+rVV10 misplaces the f levels of Ce, so the transitions from or to them are unreliable."]}, "run_times": {"this_property": ["HSE06 single point with band energies (24 atoms, 12 k-points, bands at 7 k-points, spin-polarised): 24 min on 32 vCPUs (Intel Xeon).", "r²SCAN+rVV10 single point with independent-particle optics, 2 runs (24 atoms, 60 k-points, spin-polarised): 3.1 min (1 k-point for the optics, 105 empty bands) and 94 min (186 empty bands, k·p interpolation between the k-points) on 16 vCPUs (Intel Xeon).", "Together these used 39 vCPU-hours."]}}